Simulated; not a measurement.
{"formula": "Zn2HfO4", "space_group": "C2/m", "property": "Seebeck coefficient against doping and temperature", "of": {"carriers": "holes"}, "method": {"name": "Boltzmann equation at a constant relaxation time, on r²SCAN's bands with spin–orbit coupling", "program": "The DFT code and BoltzTraP2 26.3.1", "known_error": "In our only tests with gaps over 1 eV in r²SCAN, on three oxides and TiCoSb, whose gaps reach 2.2 eV, it fell short of all 14 measured coefficients, typically by a third."}, "notes": ["BoltzTraP2 interpolated the bands from 240 k-points that symmetry leaves distinct, and misses further points near the edges by about 1 meV.", "Each mass is that of one parabolic band with as many holes and the same conductivity or Seebeck coefficient.", "The values without an axis are for grains of all orientations side by side. In so low a symmetry the axes are the conductivity's principal ones, which are found anew at each doping and temperature.", "While one sign of carrier conducts, the coefficient depends on how the relaxation time changes with energy, and not on its length. The second set of values has scattering in proportion to the density of states, which in doped crystals missed measurements by more, nearly always falling short, and sometimes had the wrong sign.", "Doping only moves the Fermi level in the static crystal's bands, which is crude at 10²¹ per cm³. Phonon drag and polarons are left out, and whether the crystal can be so doped or so heated isn't calculated.", "The remaining notes are on the crystal's structure and ground state.", "The gap in r²SCAN is typically 20 to 30% too narrow, by our tests."], "caution": "Some of these results are doubtful; see the notes after them.", "values": {"net_doping_per_cm3": [1e+18, 1e+19, 1e+20, 1e+21], "seebeck_coefficient_microvolt_per_K": {"300 K": [564, 370, 204, 112], "600 K": [744, 546, 356, 198], "900 K": [831, 633, 436, 253]}, "seebeck_coefficient_with_scattering_by_density_of_states_microvolt_per_K": {"300 K": [458, 263, 94, 34], "600 K": [595, 398, 210, 78], "900 K": [688, 490, 296, 132]}, "seebeck_coefficient_by_axis_microvolt_per_K": {"best conducting": {"300 K": [550, 357, 199, 114], "600 K": [746, 549, 359, 204], "900 K": [836, 638, 442, 258]}, "second": {"300 K": [580, 385, 213, 106], "600 K": [741, 544, 352, 190], "900 K": [825, 627, 430, 247]}, "third": {"300 K": [570, 374, 203, 115], "600 K": [742, 545, 355, 197], "900 K": [829, 631, 435, 252]}}, "conductivity_over_relaxation_time_1e18_per_ohm_m_s": {"300 K": [0.017, 0.17, 1.5, 13], "600 K": [0.013, 0.13, 1.3, 12], "900 K": [0.011, 0.11, 1.1, 11]}, "conductivity_over_relaxation_time_by_axis_1e18_per_ohm_m_s": {"best conducting": {"300 K": [0.023, 0.23, 2.0, 16], "600 K": [0.017, 0.17, 1.7, 15], "900 K": [0.015, 0.15, 1.5, 14]}, "second": {"300 K": [0.015, 0.15, 1.5, 12], "600 K": [0.012, 0.12, 1.2, 11], "900 K": [0.01, 0.1, 1.0, 9.6]}, "third": {"300 K": [0.014, 0.13, 1.2, 9.9], "600 K": [0.011, 0.11, 1.0, 9.4], "900 K": [0.009, 0.089, 0.89, 8.4]}}, "fermi_level_below_the_valence_band_top_eV": {"300 K": [-0.1, -0.04, 0.03, 0.14], "600 K": [-0.28, -0.16, -0.04, 0.11], "900 K": [-0.5, -0.32, -0.14, 0.05]}, "conductivity_mass_in_electron_masses": {"300 K": [1.6, 1.6, 1.8, 2.2], "600 K": [2.1, 2.1, 2.2, 2.4], "900 K": [2.5, 2.5, 2.5, 2.6]}, "seebeck_mass_in_electron_masses": {"300 K": [1.7, 1.8, 2.1, 4.1], "600 K": [3.5, 3.5, 3.7, 4.7], "900 K": [4.5, 4.6, 4.6, 5.0]}, "highest_power_factor_over_relaxation_time_1e10_W_per_m_K2_s": {"300 K": 16, "600 K": 47, "900 K": 69}, "doping_at_that_power_factor_per_cm3": {"300 K": 1e+21, "600 K": 1e+21, "900 K": 1e+21}, "seebeck_coefficient_at_that_power_factor_microvolt_per_K": {"300 K": 112, "600 K": 198, "900 K": 253}, "gap_of_these_bands_eV": 3.32}, "structure": {"cell": {"a": 11.036, "b": 3.248, "c": 5.208, "beta": 107.43}, "sites": [["Zn", "4i", 0.3345, 0, 0.4068], ["Hf", "2a", 0, 0, 0], ["O", "4i", 0.1448, 0, 0.3671], ["O", "4i", 0.4151, 0, 0.1344]], "relaxed_in": "r²SCAN", "starting_structure": "a calculated one from the Alexandria database"}, "ground_state": {"method": "r²SCAN", "program": "dft", "energy_above_hull_meV_per_atom": 68, "magnetic_order": "none"}, "notes_on_the_results": {"notes": ["The bands have a gap of 3.32 eV, against a gap of 3.32 eV without spin–orbit coupling.", "Within 0.3 eV of their top, the valence bands have maxima at Γ (one valley), at Γ (one valley, 0.09 eV lower) and at Γ (one valley, 0.14 eV lower).", "The highest power factor is sought among the dopings of 10¹⁷ to 10²¹ per cm³ that give the coefficient the carriers' own sign, and leave the Fermi level within 0.5 eV of the gap. At 300, 600 and 900 K it is still rising at one of those limits."]}, "run_times": {"this_property": ["r²SCAN+SOC single point with band energies, 3 runs (7 atoms, 120 k-points): from 8 s (bands at 48 k-points) to 12 s (bands at 91 k-points) on 16 vCPUs (AMD EPYC), summing to 31 s.", "BoltzTraP2, band interpolation and Boltzmann transport (7 atoms, 6 bands, 240 irreducible k-points): 7 s on 4 vCPUs (AMD EPYC).", "BoltzTraP2, band interpolation and search for valleys (7 atoms, 6 bands, 240 irreducible k-points): 4 s on 4 vCPUs (AMD EPYC).", "Together these used 9.0 vCPU-minutes."]}}